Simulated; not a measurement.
{"formula": "Mg4NiSb", "space_group": "Immm", "property": "relaxed structure and formation energy", "method": {"name": "r²SCAN", "program": "dft", "known_error": "On alloys and other crystals with few anions or none in our tests, it missed measured formation enthalpies by 0.05 eV per atom and volumes by 1.5% on average. Its competing phases and elements may have used any of our builds. Put on one zero, their energies agreed within 0.13 meV per atom in nine of ten, but about one magnetic run in fifty ended in another state."}, "notes": ["A learned potential took the relaxation's first steps, and DFT finished it. No distortion of lower symmetry was looked for, except any that an order of spins or orbitals brings, so the crystal may be unstable against one.", "The values with spin–orbit coupling rest on a further run, with no atom moved. All the others leave it out.", "The hull is built from a list of measured and predicted phases of these elements, in the same method. Most of those were relaxed by a learned potential and then loosely by DFT, which in a few left the potential's cell as it was.", "In our tests the cohesive energies of 22 transition metals missed by 0.4 eV per atom on average, and a compound carries its elements' errors in proportion.", "The states at the Fermi level are averaged over about 0.1 eV.", "A label such as Mg1 counts that element's sites, in the structure's order.", "The formation energy is relative to hcp Mg, ferromagnetic fcc Ni and rhombohedral Sb.", "Our list of phases has no other structure of this formula, so none was compared."], "caution": "Some of these results are doubtful; see the notes after them.", "structure": {"cell": {"a": 5.231, "b": 7.006, "c": 13.614}, "sites": [["Mg", "4g", 0, 0.2856, 0], ["Mg", "4i", 0, 0, 0.1637], ["Mg", "8l", 0, 0.2619, 0.3745], ["Ni", "4e", 0.2825, 0, 0], ["Sb", "4j", 0.5, 0, 0.3155]], "relaxed_in": "r²SCAN", "before_relaxation": {"source": "a calculated one from the Alexandria database", "space_group": "Immm", "cell": {"a": 5.207, "b": 7.117, "c": 13.725}, "sites": [["Mg", "4g", 0, 0.2904, 0], ["Mg", "4i", 0, 0, 0.1646], ["Mg", "8l", 0, 0.2588, 0.377], ["Ni", "4e", 0.2766, 0, 0], ["Sb", "4j", 0.5, 0, 0.3131]]}}, "values": {"formation_energy_eV_per_atom": -0.187, "energy_above_hull_meV_per_atom": 90, "cohesive_energy_eV_per_atom": 2.53, "band_gap_eV": 0.0, "states_at_fermi_level_per_eV_per_atom": 0.42, "unenhanced_sommerfeld_coefficient_mJ_per_K2_per_mol_of_atoms": 0.98, "density_g_per_cm3": 3.7, "volume_Å3_per_atom": 20.79, "magnetic_order": "none", "formation_energy_with_spin_orbit_eV_per_atom": -0.186, "band_gap_with_spin_orbit_eV": 0.0, "states_at_fermi_level_with_spin_orbit_per_eV_per_atom": 0.42, "dimensions_of_bonding": 3, "is_polar": false, "nearest_neighbours_Å": {"Ni–Ni": 2.28, "Mg–Ni": 2.49, "Mg–Sb": 2.93}, "neighbours": {"Mg1": "2 Ni at 2.49 Å (73° apart), 2 Sb at 2.93 Å and 7 Mg (3 at 3.00 and 4 at 3.14 Å)", "Mg2": "2 Ni at 2.67 Å (67° apart), 8 Mg (2 at 3.00, 4 at 3.15 and 2 at 3.41 Å) and 4 Sb (2 at 3.33 and 2 at 3.51 Å)", "Mg3": "2 Ni at 2.64 Å (51° apart), 3 Sb (1 at 3.08 and 2 at 3.29 Å) and 7 Mg at 3.14 to 3.42 Å", "Ni": "1 Ni at 2.28 Å and 8 Mg (2 at 2.49, 4 at 2.64 and 2 at 2.67 Å)", "Sb": "12 Mg at 2.93 to 3.51 Å [anticuboctahedron]"}, "lowest_mixture_of_other_formulas": [{"formula": "Mg2Ni", "space_group": "P6_222", "share_of_atoms": 0.5, "formation_energy_eV_per_atom": -0.123, "structure_is_from": "the Materials Project"}, {"formula": "Mg3Sb2", "space_group": "Ia-3", "share_of_atoms": 0.417, "formation_energy_eV_per_atom": -0.517, "structure_is_from": "the Materials Project"}, {"formula": "Mg", "share_of_atoms": 0.083}], "energy_above_that_mixture_meV_per_atom": 90}, "notes_on_the_results": {"notes": ["In a separate calculation of its elastic constants at 0 K, a strain lowered the structure's energy, so it came out mechanically unstable. These values are for it undistorted.", "The Mg₃Sb₂ in the mixture lies 21 meV per atom below its usual form, which is in space group P-3m1 (COD 1539534).", "No lower state came from starting with parallel or opposed spins."]}, "run_times": {"relaxation_and_ground_state": ["The learned potential PET-OMat, first guess at the structure, which DFT may not use (12 atoms): 15 s on 4 vCPUs (AMD EPYC).", "r²SCAN single point, 7 runs (12 atoms): from 10 s (135 k-points, light settings) to 33 s (135 k-points, spin-polarised, light settings) on 4 vCPUs (AMD EPYC), summing to 2.5 min.", "r²SCAN single point, 5 runs: from 9 s (12 atoms, 360 k-points) to 16 s (24 atoms, 64 k-points, spin-polarised, light settings) on 16 vCPUs (AMD EPYC), summing to 64 s.", "r²SCAN relaxation, 2 runs (12 atoms, 5 steps): 11 s (147 k-points) and 18 s (360 k-points) on 16 vCPUs (AMD EPYC).", "r²SCAN single point with band energies (12 atoms, 192 k-points, bands at 162 k-points): 13 s on 16 vCPUs (AMD EPYC).", "r²SCAN single point with density of states (12 atoms, 96 k-points, 768-point k-mesh for the density of states): 10 s on 16 vCPUs (AMD EPYC).", "r²SCAN+SOC single point with density of states (12 atoms, 96 k-points, 768-point k-mesh for the density of states): 34 s on 16 vCPUs (AMD EPYC).", "Together these used 51 vCPU-minutes."]}}